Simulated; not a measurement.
{"formula": "NaSeH", "space_group": "R3m", "property": "relaxed structure and formation energy", "method": {"name": "r²SCAN", "program": "dft", "known_error": "On compounds other than oxides and halides in our tests, it missed measured formation enthalpies by 0.06 eV per atom and volumes by 1.6% on average. Its competing phases and elements may have used any of our builds. Put on one zero, their energies agreed within 0.13 meV per atom in nine of ten, but about one magnetic run in fifty ended in another state."}, "notes": ["A learned potential took the relaxation's first steps, and DFT finished it. No distortion of lower symmetry was looked for, except any that an order of spins or orbitals brings, so the crystal may be unstable against one.", "The hull is built from a list of measured and predicted phases of these elements, in the same method. Most of those were relaxed by a learned potential and then loosely by DFT, which in a few left the potential's cell as it was.", "The formation energy leaves out zero-point energy, which matters with so much hydrogen.", "The formation energy is relative to bcc Na, H₂ molecules and trigonal Se.", "The gap in r²SCAN is typically 20 to 30% too narrow, by our tests."], "values": {"formation_energy_eV_per_atom": -0.706, "energy_above_hull_meV_per_atom": 0, "cohesive_energy_eV_per_atom": 2.69, "band_gap_eV": 3.18, "gap_is_direct": true, "least_direct_gap_eV": 3.18, "density_g_per_cm3": 2.95, "volume_Å3_per_atom": 19.34, "magnetic_order": "none", "dimensions_of_bonding": 3, "is_polar": true, "nearest_neighbours_Å": {"H–Se": 1.47, "Na–Se": 3.06}, "neighbours": {"Na": "6 Se (3 at 3.06 and 3 at 3.14 Å) [NaSe₆ octahedron, angles 83 to 99°]", "H": "1 Se at 1.47 Å, facing 3 Se at 3.14 Å (Se–H···Se 122°, beyond van der Waals contact)", "Se": "1 H at 1.47 Å and 6 Na (3 at 3.06 and 3 at 3.14 Å)"}, "lowest_mixture_of_other_formulas": [{"formula": "Na2Se2", "space_group": "P6_3/mmc", "share_of_atoms": 0.667, "formation_energy_eV_per_atom": -0.997, "structure_is_from": "the Materials Project"}, {"formula": "H2", "share_of_atoms": 0.333}], "energy_above_that_mixture_meV_per_atom": -41}, "measured": ["Measured on NaHSe (II, R-3m): formation enthalpy -27.8 kcal/mol.", "Measured on NaHSe (phase not stated): formation enthalpy -27.8 kcal/mol (298 K).", "Measured on NaHSe (phase not stated): formation enthalpy -27.8 kcal/mol, or -0.402 eV/atom (298 K)."], "structure": {"cell": {"a": 4.633, "c": 9.366}, "sites": [["Na", "3a", 0, 0, 0], ["H", "3a", 0, 0, 0.3517], ["Se", "3a", 0, 0, 0.5087]], "relaxed_in": "r²SCAN", "before_relaxation": {"source": "a calculated one from the Alexandria database", "space_group": "R3m", "cell": {"a": 4.675, "c": 9.377}, "sites": [["Na", "3a", 0, 0, 0], ["H", "3a", 0, 0, 0.3498], ["Se", "3a", 0, 0, 0.509]]}}, "notes_on_the_results": {"notes": ["Through its 6 Se, Na shares edges with 12 Na, and corners with 6 Na (Na–Se–Na 177°).", "Another structure of this formula, one built by analogy with a form of NaHS, in space group P2_1/m, lies 1 meV per atom below the crystal, which counts as a tie, and has nearly the same volume.", "No moments survive from a start with parallel spins.", "The band gap is direct, at Γ."]}, "run_times": {"relaxation_and_ground_state": ["The learned potential PET-MAD, first guess at the structure, which DFT may not use (3 atoms): 11 s on 4 vCPUs (Intel Xeon).", "r²SCAN single point, 2 runs (3 atoms): 3 s (676 k-points) and 6 s (175 k-points, spin-polarised) on 4 vCPUs (AMD EPYC).", "r²SCAN relaxation (3 atoms, 175 k-points, 5 steps): 5 s on 4 vCPUs (AMD EPYC).", "r²SCAN single point with band energies, 2 runs (3 atoms, 175 k-points): 3 s (bands at 3 k-points) and 5 s (bands at 116 k-points) on 4 vCPUs (AMD EPYC).", "Together these used 2.2 vCPU-minutes."]}}